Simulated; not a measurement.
{"subject": "A step of wet etching: the Mo–O bond of MoO₂(OH)–OMoO₂OH, attacked in water by HF, with 3 further water molecules", "context": "The cluster is a free molecule that stands for one site of MoO₃, as on the metal in an oxidising bath, with no lattice to hold it. A metal starts with at most four neighbours here, fewer than it has in many solids, and so may react far more easily than its film. Its levels include its uptake of water, which is taken to be fast, so they aren't like for like with a nonmetal's. It can take up only the case's own few waters, which it shares with any second metal, so it may still have too few. The etchant is met in dilute HF. Clusters and etchants are crossed systematically, so this needn't be a workable etch, and one step's rate isn't a film's etch rate.", "cluster_smiles": "[O]=[Mo](=[O])([OH])[O:2][Mo:1](=[O])(=[O])[OH]", "etchant_smiles": "[FH:3]", "numbered_atoms": "1 is the centre, 2 leaves it, and 3 or an atom like it attacks. Protons on N, O, S and halogens are free to move, so the names are of the starting forms.", "total_charge": 0, "method": {"search": "A learned potential (OrbMol-v2), with a correction for the solvent that we fitted to DFT, searched at random for the complexes, intermediates and saddles, with protons passing directly or by way of the other molecules. It kept only paths on which the named etchant breaks the named bond, though a water may bind the centre too, and which leave the cluster's other bonds whole. So an attack by another of the molecules, on another bond or on a capping group may be faster. It also left out structures with a further bridge to a metal, which can be much lower. Most of that search ran on a quicker network that we taught to copy the potential, which then refined the lowest. A second search tried more of the waters on each metal, and other ways of sharing them and their protons, at the minima and saddles of the likelier paths, and a third did so again at those that then seemed to decide the barrier. DFT converged those that seemed clearly lower, and ωB97M-V chose among them. B3LYP-D4 binds each of a metal's ligands about 10 kJ/mol more weakly than ωB97M-V. That, and its liking for H₃O⁺, were then allowed for in choosing those forms, the paths and the side wells. All structures are closed shells, so no path by way of radicals, or of the solid's own electrons and holes, was searched.", "structures_and_vibrations": "B3LYP-D4 in PySCF, in a C-PCM continuum of water with SMD's radii (but at least 2 Å for metals), then converged the lowest candidates, followed each saddle downhill to both its ends by relaxations in short steps, and gave the vibrations, by differences of its forces. Its basis is def2-SVP on H to F, and def2-TZVP on heavier atoms without the main groups' f functions, with diffuse functions on N, chalcogens and halogens. Every structure, vibration and energy here is from DFT or beyond. ", "energies": "Final energies are single points by PySCF, in the def2-TZVPD basis with density fitting, in SMD's continuum of water at 25 °C, with SMD18's radii for Br and I and at least 2 Å for each metal. Elements past Kr have def2's scalar-relativistic core potentials, and there is no other relativity, no spin–orbit coupling and no counterpoise correction. The second continuum is C-PCM, with 1.2 times the van der Waals radii (1.32 Å for H, and at least 2.4 Å for metals) and no surface tensions. The values in a vacuum are on the same structures. There most ions with two or more negative charges don't bind their last electrons, which only the basis holds in. CCSD(T) is a composite estimate of its basis limit in a vacuum, with ωB97M-V's solvation energy added: Hartree–Fock in quadruple zeta, MP2's correlation extrapolated from triple and quadruple zeta (both by PySCF), and Psi4's DLPNO-CCSD(T) less its local MP2 in triple zeta, with its normal cut-offs, but for a tight one on pairs and looser ones on triples. The bases are jun-cc-pV(n+d)Z for H, B to F and Al to Cl, cc-pwCVnZ for the d block, and aug-cc-pwCVnZ less its highest diffuse shell for the heavier p block, with core potentials from Cu on. The d block's outer cores and the heavier p block's d shells are correlated, and other cores are frozen. On 14 small reactions of ours, the local approximation was 0.014 eV (0.6% of their mean size) from canonical CCSD(T) on average, and at most 0.04 eV (3%), and bound every complex a little too weakly.", "charges_and_bond_orders": "Charges, Wiberg's bond orders (both in intrinsic atomic orbitals) and frontier levels are ωB97M-V's in SMD. Atoms are numbered by their lines in that point's own structure, and angles are in degrees.", "free_energies": "A free energy adds to each method's energy the zero-point and thermal terms of a rigid rotor and harmonic oscillator, with Grimme's free-rotor entropy for soft modes, at 1 mol/L. Each state is the lowest arrangement that was found for it, with no symmetry number or entropy of conformers, so values are for one bond. Changes of conformer and of hydrogen bonds, the moves of protons away from an intermediate's centre or within the reactants' and products' complexes, and a metal's uptake of water are all taken to be fast.", "barriers_and_rates": "The barrier is the largest rise in free energy along the path, from the separate reactants, their complex, or any intermediate that is reached before that rise's top. B3LYP-D4, with estimated thermal terms, judges which minima off the path are so reached. But where such a minimum seemed deep enough to raise the barrier, and its way in lay within about 30 kJ/mol of that top, ωB97M-V at 25 °C settles it for all methods. Every method's barrier is along the path that is lowest by ωB97M-V, which needn't be its own lowest. Rates are Eyring's, with no tunnelling or recrossing. The continuum is that of pure water at 25 °C at every temperature, which is a rough stand-in for a hot or concentrated bath, and its own entropy is counted in the energy. Bringing molecules together costs a gas's entropy here, so a barrier from the separate reactants probably grows too fast with temperature, by roughly 15 kJ/mol in 100 K, and these rates give no reliable activation energy."}, "known_errors": "These calculations missed their check against measurements, in every method. On 31 measured rates of molecules in water, ωB97M-V's barriers are 13 kJ/mol (17%) off on average, which is over a hundredfold in rate. It orders 49 of 53 clearly different pairs of molecules' rates rightly, but its differences are about as far off as the measured ones are large. Against 19 etch rates of Si, Ge and their compounds, each taken as one site's barrier, it's 27 kJ/mol (30%) off, and orders only 16 of 21 clear pairs rightly, so it doesn't predict selectivities. Its 22 activation energies are 30 kJ/mol (51%) too low on average. No molecule tested an oxidation, fluoride's attack on Si, or any bond of Si or Ge but Si–O, and nothing tested HfO₂, ZrO₂, a low-k film or any III–V compound but AlN. For metals, ωB97M-V's barriers are 15 kJ/mol (29%) too low on average for eight exchanges on dissolved Al and Ga. Against nine etch rates of metals' oxides they are 44 (54%) too low, and order only 8 of 14 clear pairs rightly. In our own tests, three new searches in place of the one, with an earlier and less thorough way of following them up, moved 102 barriers by 4 kJ/mol (6%) on average, 13 of them by over 10, and by at most 26. Converging and vibrating the structures again in a triple-zeta basis on every atom moved 21 smaller cases' barriers by 1.2 kJ/mol (1.4%) on average, and by at most 4. The forces leave out the grid's response. Adding it, on a finer grid, moved 34 structures' free energies by 0.3 kJ/mol on average (0.4% of a typical barrier), and by at most 3.", "separate_reactants": {"about": "The zero of every level is the cluster alone at 1 mol/L, and the etchant together with its waters at 1 mol/L, each in the continuum. Its metal has taken up no more water there, so the other levels include any that it then binds.", "cluster": {"centre": "Mo6", "centre's_charge": 1.97, "centre's_neighbours": [{"atoms": "Mo6–O5", "group": "O(Mo), which leaves", "length_ang": 1.88, "bond_order": 0.76, "charge": -0.8, "hydrogen_bonds_accepted": 0}, {"atoms": "Mo6–O7", "group": "O", "length_ang": 1.697, "bond_order": 1.72, "charge": -0.62, "hydrogen_bonds_accepted": 0, "angle_from_the_leaving_atom": 110}, {"atoms": "Mo6–O8", "group": "O", "length_ang": 1.695, "bond_order": 1.73, "charge": -0.61, "hydrogen_bonds_accepted": 0, "angle_from_the_leaving_atom": 108}, {"atoms": "Mo6–O9", "group": "OH", "length_ang": 1.867, "bond_order": 0.87, "charge": -0.77, "hydrogen_bonds_accepted": 0, "angle_from_the_leaving_atom": 111}], "highest_filled_eV": -11.493, "lowest_empty_eV": -0.696, "imaginary_modes_counted_as_real_per_cm": ["28i"]}, "etchant_with_its_waters": {"molecules": "HF + 3 H₂O", "highest_filled_eV": -11.694}}, "mechanism": "binding first: the metal takes a new group, beside its waters or in place of one, and the bond breaks afterwards", "lowest_path_found": [{"point": "the reactants' complex", "molecules": "Mo₂H₆O₉ + HF + H₂O", "free_energy_at_25_C_kJ_per_mol": {"ωB97M-V": 12.2, "PBE0-D3(BJ)": 18.3, "r²SCAN-D4": 6.4, "LC-ωPBE-D3(BJ)": 15.0, "CCSD(T)": 2.3, "ωB97M-V in C-PCM": 0.1}, "energy_without_thermal_terms_by_ωB97M-V_kJ_per_mol": -63.6, "centre": "Mo6", "centre's_charge": 1.91, "centre's_neighbours": [{"atoms": "Mo6–O5", "group": "O(Mo), which leaves", "length_ang": 1.901, "bond_order": 0.7, "charge": -0.79, "hydrogen_bonds_accepted": 0}, {"atoms": "Mo6–O7", "group": "O", "length_ang": 1.734, "bond_order": 1.49, "charge": -0.74, "hydrogen_bonds_accepted": 1, "angle_from_the_leaving_atom": 109}, {"atoms": "Mo6–O8", "group": "O", "length_ang": 1.762, "bond_order": 1.31, "charge": -0.77, "hydrogen_bonds_accepted": 1, "angle_from_the_leaving_atom": 110}, {"atoms": "Mo6–O9", "group": "O", "length_ang": 1.719, "bond_order": 1.6, "charge": -0.71, "hydrogen_bonds_accepted": 0, "angle_from_the_leaving_atom": 110}]}, {"point": "saddle 1", "what": "Between the two ends of its descents, Mo6–F10 forms and H17 moves from F10 to O11.", "unstable_mode_per_cm": "81i", "that_mode_mostly_changes": ["Mo6–F10", "O11–H17", "F10–H17"], "free_energy_at_25_C_kJ_per_mol": {"ωB97M-V": 29.1, "PBE0-D3(BJ)": 38.3, "r²SCAN-D4": 19.5, "LC-ωPBE-D3(BJ)": 33.0, "CCSD(T)": 34.3, "ωB97M-V in C-PCM": 19.0}, "energy_without_thermal_terms_by_ωB97M-V_kJ_per_mol": -46.3, "centre": "Mo6", "centre's_charge": 1.9, "centre's_neighbours": [{"atoms": "Mo6–O5", "group": "O(Mo), which leaves", "length_ang": 1.899, "bond_order": 0.71, "charge": -0.8, "hydrogen_bonds_accepted": 0}, {"atoms": "Mo6–O7", "group": "O", "length_ang": 1.698, "bond_order": 1.75, "charge": -0.6, "hydrogen_bonds_accepted": 0, "angle_from_the_leaving_atom": 102}, {"atoms": "Mo6–O8", "group": "O", "length_ang": 1.698, "bond_order": 1.74, "charge": -0.6, "hydrogen_bonds_accepted": 0, "angle_from_the_leaving_atom": 106}, {"atoms": "Mo6–O9", "group": "OH", "length_ang": 1.897, "bond_order": 0.8, "charge": -0.8, "hydrogen_bonds_accepted": 0, "angle_from_the_leaving_atom": 133}, {"atoms": "Mo6–F10", "group": "FH", "length_ang": 2.782, "bond_order": 0.06, "charge": -0.58, "hydrogen_bonds_accepted": 1, "angle_from_the_leaving_atom": 74}, {"atoms": "Mo6–O13", "group": "OH₂", "length_ang": 2.592, "bond_order": 0.11, "charge": -0.72, "hydrogen_bonds_accepted": 1, "angle_from_the_leaving_atom": 74}], "other_changing_bonds": [{"atoms": "F10–H17", "length_ang": 1.102, "bond_order": 0.45}, {"atoms": "O11–H17", "length_ang": 1.262, "bond_order": 0.37}]}, {"point": "intermediate 1", "what": "an intermediate with the bond whole, and a new group other than water on the metal", "molecules": "Mo₂H₅O₈F + 2 H₂O", "free_energy_at_25_C_kJ_per_mol": {"ωB97M-V": -25.1, "PBE0-D3(BJ)": -15.1, "r²SCAN-D4": -29.3, "LC-ωPBE-D3(BJ)": -23.1, "CCSD(T)": -27.3, "ωB97M-V in C-PCM": -43.5}, "energy_without_thermal_terms_by_ωB97M-V_kJ_per_mol": -100.6, "centre": "Mo6", "centre's_charge": 1.92, "centre's_neighbours": [{"atoms": "Mo6–O5", "group": "O(Mo), which leaves", "length_ang": 1.945, "bond_order": 0.62, "charge": -0.8, "hydrogen_bonds_accepted": 0}, {"atoms": "Mo6–O7", "group": "O", "length_ang": 1.697, "bond_order": 1.77, "charge": -0.58, "hydrogen_bonds_accepted": 0, "angle_from_the_leaving_atom": 100}, {"atoms": "Mo6–O8", "group": "O", "length_ang": 1.699, "bond_order": 1.77, "charge": -0.58, "hydrogen_bonds_accepted": 0, "angle_from_the_leaving_atom": 98}, {"atoms": "Mo6–O9", "group": "OH₂", "length_ang": 2.306, "bond_order": 0.21, "charge": -0.76, "hydrogen_bonds_accepted": 0, "angle_from_the_leaving_atom": 83}, {"atoms": "Mo6–F10", "group": "F", "length_ang": 1.92, "bond_order": 0.57, "charge": -0.56, "hydrogen_bonds_accepted": 0, "angle_from_the_leaving_atom": 152}, {"atoms": "Mo6–O12", "group": "OH₂", "length_ang": 2.325, "bond_order": 0.2, "charge": -0.76, "hydrogen_bonds_accepted": 0, "angle_from_the_leaving_atom": 78}]}, {"point": "saddle 2", "what": "Between the two ends of its descents, Mo6–O5 breaks and H15 moves from O12 to O4.", "unstable_mode_per_cm": "641i", "that_mode_mostly_changes": ["O4–H15", "O12–H15"], "free_energy_at_25_C_kJ_per_mol": {"ωB97M-V": 12.7, "PBE0-D3(BJ)": 23.7, "r²SCAN-D4": -1.7, "LC-ωPBE-D3(BJ)": 15.1, "CCSD(T)": 18.8, "ωB97M-V in C-PCM": -8.9}, "energy_without_thermal_terms_by_ωB97M-V_kJ_per_mol": -51.3, "centre": "Mo6", "centre's_charge": 1.95, "centre's_neighbours": [{"atoms": "Mo6–O5", "group": "O(Mo), which leaves", "length_ang": 2.593, "bond_order": 0.11, "charge": -0.63, "hydrogen_bonds_accepted": 0}, {"atoms": "Mo6–O8", "group": "O", "length_ang": 1.718, "bond_order": 1.57, "charge": -0.68, "hydrogen_bonds_accepted": 1, "angle_from_the_leaving_atom": 81}, {"atoms": "Mo6–O9", "group": "O", "length_ang": 1.702, "bond_order": 1.71, "charge": -0.63, "hydrogen_bonds_accepted": 0, "angle_from_the_leaving_atom": 173}, {"atoms": "Mo6–F10", "group": "F", "length_ang": 1.895, "bond_order": 0.6, "charge": -0.55, "hydrogen_bonds_accepted": 0, "angle_from_the_leaving_atom": 73}, {"atoms": "Mo6–O12", "group": "OH", "length_ang": 1.803, "bond_order": 1.11, "charge": -0.76, "hydrogen_bonds_accepted": 0, "angle_from_the_leaving_atom": 77}], "other_changing_bonds": [{"atoms": "O4–H15", "length_ang": 1.27, "bond_order": 0.34}, {"atoms": "O12–H15", "length_ang": 1.147, "bond_order": 0.48}], "other_imaginary_modes_counted_as_real_per_cm": ["18i"]}, {"point": "the products' complex", "molecules": "MoH₆O₅F⁺ + MoHO₄⁻ + H₂O", "free_energy_at_25_C_kJ_per_mol": {"ωB97M-V": 4.6, "PBE0-D3(BJ)": 14.3, "r²SCAN-D4": -0.6, "LC-ωPBE-D3(BJ)": 5.3, "CCSD(T)": 3.9, "ωB97M-V in C-PCM": 0.5}, "energy_without_thermal_terms_by_ωB97M-V_kJ_per_mol": -72.3, "centre": "Mo6", "centre's_charge": 1.94, "centre's_neighbours": [{"atoms": "Mo6–O5", "group": "OH(Mo), which leaves", "length_ang": 5.436, "bond_order": 0, "charge": -0.81, "hydrogen_bonds_accepted": 1}, {"atoms": "Mo6–O7", "group": "O", "length_ang": 1.691, "bond_order": 1.82, "charge": -0.54, "hydrogen_bonds_accepted": 0}, {"atoms": "Mo6–O8", "group": "OH₂", "length_ang": 2.073, "bond_order": 0.44, "charge": -0.7, "hydrogen_bonds_accepted": 0}, {"atoms": "Mo6–O9", "group": "O", "length_ang": 1.69, "bond_order": 1.84, "charge": -0.53, "hydrogen_bonds_accepted": 0}, {"atoms": "Mo6–F10", "group": "F", "length_ang": 1.894, "bond_order": 0.62, "charge": -0.53, "hydrogen_bonds_accepted": 0}, {"atoms": "Mo6–O11", "group": "OH₂", "length_ang": 2.284, "bond_order": 0.22, "charge": -0.75, "hydrogen_bonds_accepted": 0}, {"atoms": "Mo6–O12", "group": "OH₂", "length_ang": 2.287, "bond_order": 0.22, "charge": -0.75, "hydrogen_bonds_accepted": 0}]}], "barrier": {"at_25_C_kJ_per_mol": {"ωB97M-V": 37.8, "PBE0-D3(BJ)": 38.8, "r²SCAN-D4": 28.7, "LC-ωPBE-D3(BJ)": 38.2, "CCSD(T)": 46.1, "ωB97M-V in C-PCM": 44.0}, "range_over_the_methods_kJ_per_mol": 17.4, "that_range_as_percent_of_ωB97M-V's_barrier": 46, "by_ωB97M-V_it_runs": "from intermediate 1 to saddle 2", "its_parts_by_ωB97M-V_kJ_per_mol": {"energy_in_a_vacuum": 78.7, "the_continuum": -29.4, "zero_point_energy": -12.1, "thermal_enthalpy": -1.4, "minus_T_times_entropy": 1.9}, "the_same_rise_by_the_structures'_B3LYP-D4_kJ_per_mol": 50.0}, "rates": [{"celsius": 25, "barrier_by_ωB97M-V_kJ_per_mol": 37.8, "log10_of_the_rate_per_second_with_1_mol_per_L_of_etchant": {"ωB97M-V": 6.2, "PBE0-D3(BJ)": 6.0, "r²SCAN-D4": 7.8, "LC-ωPBE-D3(BJ)": 6.1, "CCSD(T)": 4.7, "ωB97M-V in C-PCM": 5.1}}, {"celsius": 80, "barrier_by_ωB97M-V_kJ_per_mol": 41.2, "log10_of_the_rate_per_second_with_1_mol_per_L_of_etchant": {"ωB97M-V": 6.8, "PBE0-D3(BJ)": 5.4, "r²SCAN-D4": 8.2, "LC-ωPBE-D3(BJ)": 6.2, "CCSD(T)": 6.0, "ωB97M-V in C-PCM": 6.3}}], "net_reaction": {"about": "That bond's reaction with the neutral reagent, between separate molecules in the continuum with no explicit water, each at 1 mol/L but for water, which is pure. Against eight measured equilibria, ωB97M-V's net reactions are 28 kJ/mol (109%) too favourable for the four in which HF replaces a borate's OH, and 6 (47%) off on average for the rest. Against the NBS tables (Wagman et al., J. Phys. Chem. Ref. Data 11, Suppl. 2, 1982), ωB97M-V in SMD hydrates a lone HF 14 kJ/mol (43%) too weakly, and a water 4 kJ/mol (16%) too strongly, which by itself makes the side with HF too high.", "smiles": "F + [O]=[Mo](=[O])([OH])[O][Mo](=[O])(=[O])[OH] >> [O]=[Mo](=[O])([OH])[F] + [O]=[Mo](=[O])([OH])[OH]", "free_energy_at_25_C_kJ_per_mol": {"ωB97M-V": -15.1, "PBE0-D3(BJ)": -8.4, "r²SCAN-D4": -15.9, "LC-ωPBE-D3(BJ)": -12.6, "CCSD(T)": 0.5, "ωB97M-V in C-PCM": -13.3}, "energy_without_thermal_terms_by_ωB97M-V_kJ_per_mol": -7.0}, "other_saddles_or_held_points": {"about": "These are the structures' own B3LYP-D4 energies, with no thermal terms, above the reactants' complex. None is on the paths above.", "list": [{"between": ["an intermediate with the bond whole, and a new group other than water on the metal", "a side reaction's product"], "is_a_saddle": true, "energy_kJ_per_mol": 19.9, "changing_bonds_ang": ["Mo–O 2.88", "O–H 1.17", "O–H 1.25"]}, {"between": ["intermediate 1", "an intermediate with the bond whole, and a new group other than water on the metal"], "is_a_saddle": true, "energy_kJ_per_mol": 20.2, "changing_bonds_ang": ["O–H 1.21", "O–H 1.21"]}, {"between": ["intermediate 1", "a side reaction's product"], "is_a_saddle": true, "energy_kJ_per_mol": 25.7, "changing_bonds_ang": ["Mo–O 2.91", "O–Mo 2.56", "O–H 1.23", "O–H 1.17"]}]}, "starts_in_the_search": 9896, "series": ["MO₂(OH)–OMO₂OH, in which what changes is the element M", "MoO₂(OH)–OMoO₂OH with each etchant"], "structures_ang": {"the separate cluster": ["O 0.013 0.832 -2.370", "Mo 0.244 -0.690 -1.662", "O 1.974 -1.318 -1.981", "O -0.847 -1.778 -2.377", "O -0.124 -0.597 0.179", "Mo -0.273 0.577 1.640", "O 0.750 1.913 1.423", "O 0.221 -0.248 3.037", "O -2.016 1.222 1.820", "H 2.702 -0.685 -2.125", "H -2.645 0.774 2.417"], "the reactants' complex": ["O 1.199 -1.930 2.321", "Mo 0.586 -1.317 0.861", "O 1.020 -2.470 -0.304", "O -0.942 -0.562 -0.616", "O 1.704 0.128 0.469", "Mo 2.135 1.425 -0.852", "O 1.051 2.770 -0.704", "O 1.985 0.706 -2.454", "O 3.747 1.979 -0.633", "F 0.010 -0.508 -3.165", "O -1.409 1.952 0.195", "O -0.569 0.234 2.067", "O -1.296 -2.358 1.339", "H -0.620 2.426 -0.155", "H 0.838 0.014 -2.915", "H -0.653 -0.616 -1.555", "H -2.163 2.558 0.140", "H -1.257 0.366 -0.467", "H -1.926 -2.389 0.597", "H -1.282 -0.113 2.628", "H -1.199 -3.269 1.669", "H -0.960 0.977 1.537"], "saddle 1": ["O -0.565 -3.181 1.621", "Mo -0.904 -1.778 0.722", "O -1.906 -2.281 -0.560", "O -2.104 -0.563 1.574", "O 0.606 -1.159 -0.189", "Mo 1.707 -0.052 -1.270", "O 3.189 -0.110 -0.445", "O 1.966 -0.912 -2.710", "O 1.581 1.761 -1.813", "F 0.972 1.485 0.930", "O -1.243 1.744 0.152", "O 0.436 -0.648 2.534", "O -0.720 0.310 -2.105", "H -1.769 1.116 0.695", "H 1.929 2.433 -1.201", "H -1.189 1.308 -0.738", "H -0.065 1.646 0.594", "H -0.781 0.722 -2.982", "H -1.887 -0.340 2.498", "H 1.229 -1.164 2.748", "H -1.248 -0.506 -2.153", "H 0.766 0.169 2.099"], "intermediate 1": ["O -1.897 -1.199 -1.937", "Mo -2.240 -0.433 -0.285", "O -1.845 -1.523 0.983", "O -3.907 -0.085 -0.205", "O -1.270 1.114 -0.087", "Mo 0.412 2.040 -0.396", "O 0.551 1.823 -2.073", "O -0.161 3.629 -0.212", "O 1.299 -0.077 -0.176", "F 2.249 2.417 0.019", "O 0.493 -0.867 2.305", "O 0.419 1.798 1.916", "O 0.646 -1.862 -2.179", "H 0.851 -1.411 3.023", "H 1.140 -0.518 0.691", "H 0.895 -2.787 -2.019", "H 1.056 -0.725 -0.879", "H 1.042 -1.630 -3.035", "H 1.157 2.243 2.363", "H -0.366 -1.261 2.042", "H -0.962 -1.544 -2.087", "H 0.439 0.857 2.227"], "saddle 2": ["O 0.558 -1.864 2.202", "Mo 0.679 -1.350 0.372", "O 1.226 -2.830 -0.251", "O -0.055 -0.484 -1.282", "O 2.049 -0.309 0.331", "Mo 2.388 2.130 -0.479", "O -1.497 -2.028 0.401", "O 1.450 2.434 0.927", "O 2.798 3.663 -1.095", "F 4.104 1.410 -0.122", "O -2.765 -0.227 -1.154", "O 1.369 1.401 -1.775", "O -0.469 0.497 1.349", "H -1.018 -0.278 -1.359", "H 0.648 0.529 -1.584", "H -1.297 0.726 0.898", "H -3.153 0.578 -0.775", "H -3.344 -0.478 -1.891", "H -2.146 -1.449 -0.073", "H 0.112 1.288 1.263", "H 0.212 -1.183 2.805", "H -1.851 -2.178 1.292"], "the products' complex": ["O -0.668 -3.824 1.479", "Mo -0.752 -2.233 0.838", "O 0.334 -1.175 1.739", "O -0.234 -2.232 -0.820", "O -2.525 -1.524 0.878", "Mo 1.553 1.757 -0.591", "O 2.490 2.588 0.545", "O 0.038 1.290 0.744", "O 0.620 2.944 -1.349", "F 2.881 1.411 -1.896", "O 0.451 0.186 -1.831", "O 2.333 -0.255 0.166", "O -2.370 1.080 -0.058", "H 0.249 -0.711 -1.452", "H 1.745 -0.732 0.805", "H -0.391 0.513 -2.187", "H 0.150 0.449 1.271", "H -2.453 1.067 -1.025", "H 3.206 -0.193 0.588", "H -3.159 -1.819 1.554", "H -0.923 1.250 0.367", "H -2.574 0.161 0.234"]}, "run_times": ["search by a learned potential (OrbMol-v2) plus a model of solvation, 6 runs (11 to 22 atoms): 103 to 1,190 s each on 16 vCPUs (AMD EPYC, Intel Xeon).", "convergence of saddles, with the descents to their ends, by B3LYP-D4 in C-PCM water, in PySCF, 11 runs (22 atoms): 446 to 1,751 s each on 8 vCPUs (AMD EPYC, Intel Xeon).", "relaxation of the lowest candidates by B3LYP-D4 in C-PCM water, in PySCF, 8 runs (11 to 22 atoms): 270 to 548 s each on 8 vCPUs (AMD EPYC, Intel Xeon).", "vibrations by B3LYP-D4 in C-PCM water, in PySCF, 10 runs (11 to 22 atoms): 165 to 1,290 s each on 16 vCPUs (AMD EPYC, Intel Xeon).", "def2-TZVPD single points in PySCF, in four functionals in SMD water, and in ωB97M-V also in C-PCM and a vacuum, 12 runs (22 atoms): 643 to 905 s each on 8 vCPUs (AMD EPYC, Intel Xeon).", "relaxation of the lowest candidates by B3LYP-D4 in C-PCM water, in PySCF, 8 runs (2 to 11 atoms): 12 to 117 s each on 4 vCPUs (AMD EPYC, Intel Xeon).", "vibrations by B3LYP-D4 in C-PCM water, in PySCF, 5 runs (2 to 11 atoms): 7 to 113 s each on 4 vCPUs (AMD EPYC, Intel Xeon).", "def2-TZVPD single points in PySCF, in four functionals in SMD water, and in ωB97M-V also in C-PCM and a vacuum, 6 runs (2 to 11 atoms): 11 to 608 s each on 4 vCPUs (AMD EPYC, Intel Xeon).", "search by a learned potential (OrbMol-v2) plus a model of solvation, 3 runs (2 to 7 atoms): 11 to 157 s each on 4 vCPUs (AMD EPYC)."]}